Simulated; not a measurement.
{"formula": "SrAlF6", "space_group": "Fm-3m", "property": "magnetic ground state among collinear orders", "method": {"name": "r²SCAN", "program": "dft", "known_error": "On oxides and halides that come out as metals without a U in our tests, it told rightly whether a magnet has a net moment or is an antiferromagnet in 25 of 44, and gave moments to 32 of 38 that have no magnetic order. Its competing phases and elements may have used any of our builds. Put on one zero, their energies agreed within 0.13 meV per atom in nine of ten, but about one magnetic run in fifty ended in another state."}, "notes": ["The moments are spins alone, and a site's is that within a sphere whose radius is about 0.4 of its atom's shortest bond.", "r²SCAN can give a metal moments that are too large, or that the real one lacks, and can choose the wrong order."], "caution": "Some of these results are doubtful; see the notes after them.", "structure": {"cell": {"a": 8.408}, "sites": [["Sr", "4a", 0, 0, 0], ["Al", "4b", 0.5, 0.5, 0.5], ["F", "24e", 0.2869, 0, 0]], "relaxed_in": "r²SCAN", "starting_structure": "a calculated one from the Alexandria database"}, "values": {"magnetic_order": "ferromagnetic", "kind_of_order_is_decided_in_this_method": false, "net_moment_μB_per_formula_unit": 1.0, "magnetisation_T": 0.078, "site_moments_μB": {"F": 0.16}, "spin_polarisation_at_fermi_level_percent": -100, "whole_band_gap_of_the_insulating_spin_eV": 8.44, "list_of_orders": [{"order": "parallel spins", "energy_meV_per_magnetic_atom": 0}, {"order": "spins opposed in half of the F–F pairs at 3.41 Å", "energy_meV_per_magnetic_atom": 2.5}, {"order": "spins opposed in 2/3 of the F–F pairs at 3.41 Å (0.2 μB on only 2/3 of the F)", "energy_meV_per_magnetic_atom": 5.7}, {"order": "no moments", "energy_meV_per_magnetic_atom": 17.7}]}, "ground_state": {"method": "r²SCAN", "program": "dft", "energy_above_hull_meV_per_atom": 168}, "notes_on_the_results": {"notes": ["By their coarse meshes of k-points, the list's energies can be several meV off.", "The polarisation is averaged over about 0.1 eV, and is negative since it favours the minority spin.", "The magnetic order is undecided, since the lowest states are too close to rank with confidence. One of them has opposed spins and no net moment, and the values are for another.", "This is the lowest state found from 12 collinear starts. The list's distances and energies, per F, are from rougher runs with fewer k-points, on the structure relaxed from parallel spins. With the two compared states relaxed and with the full k-points, the best other state lies 2.0 meV per F higher.", "It is a half-metal, with its gap in the majority spin. The crystal's carriers and moments are those of holes in its anions' p bands. A functional without exact exchange spreads such holes too far, and so can a hybrid on the same symmetric structure. A real crystal would probably trap them, on single anions or in bonds between two, and not be a magnetic metal."]}}